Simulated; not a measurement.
{"formula": "YAuSi", "space_group": "P6_3/mmc", "property": "electron–phonon coupling and superconductivity", "method": {"name": "An attempt at harmonic phonons and their coupling to the electrons by linear response in PBEsol, with spin–orbit coupling", "program": "dft", "known_error": "In our tests on 11 heavy superconductors it gave 0.4 to 3.4 times the measured transition temperatures, and typically 0.8 times."}, "notes": ["The second relaxation has no spin–orbit coupling.", "It's in PBEsol since the DFT code's linear response in r²SCAN doesn't take spin–orbit coupling.", "The remaining notes are on the crystal's structure and ground state.", "A measured crystal that otherwise matches it is reported with a distortion to a lower symmetry, which the calculated one lacks."], "structure": {"cell": {"a": 4.247, "c": 7.947}, "sites": [["Y", "2a", 0, 0, 0], ["Au", "2c", "1/3", "2/3", 0.25], ["Si", "2d", "1/3", "2/3", 0.75]], "relaxed_in": "r²SCAN", "starting_structure": "a measured one from the Crystallography Open Database"}, "values": {"electron_phonon_coupling_lambda": null, "superconducting_temperature_K": null}, "ground_state": {"method": "r²SCAN", "program": "dft", "energy_above_hull_meV_per_atom": 0, "magnetic_order": "none"}, "notes_on_the_results": {"notes": ["No value is given. In PBEsol it has an imaginary harmonic phonon, of 9.4i meV at Γ. The crystal may distort, or be held by its atoms' own motion, or the functional may be wrong. In that phonon, Si has 92% of the atoms' mean square displacement. That displacement is 100% along c. Of the mean square motion between Si and its nearest neighbours (Au), nearly all is across the bonds. The run stops at the first phonon past about 2.5i meV, so any that it hadn't reached may be more strongly imaginary. For the linear response, the crystal was first relaxed again in PBEsol, where its volume is 3.0% smaller and its cell's proportions change by 2%.", "The remaining notes are on the crystal's structure and ground state.", "The crystal's relaxation began in space group P6_3mc with 6 atoms in the primitive cell, and ended within 0.03 Å of the higher symmetry of space group P6_3/mmc."]}, "run_times": {"this_property": ["PBEsol single point, 2 runs (6 atoms): 7 s (81 k-points) and 10 s (1,008 k-points) on 4 vCPUs (AMD EPYC).", "PBEsol relaxation (6 atoms, 405 k-points, 5 steps): 16 s on 4 vCPUs (AMD EPYC).", "PBEsol+SOC DFPT electron–phonon coupling with its ground state, Boltzmann resistivity and Eliashberg equations, stopped early after an imaginary phonon (6 atoms, 486 k-points, 18-point q-mesh): 2.0 min on 60 vCPUs (Intel Xeon).", "Together these used 2.1 vCPU-hours."]}}